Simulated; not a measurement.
{"formula": "Gd3ReO7", "space_group": "Cmcm", "property": "Mössbauer parameters", "of": {"nucleus": "155Gd"}, "method": {"name": "r²SCAN", "program": "dft", "known_error": "In our tests its isomer shifts missed 17 measured ones by 0.02 mm/s on average, of a range of 0.7."}, "notes": ["The parameters are for atoms at rest. Velocities are for the γ ray of 86.5 keV. The coupling is eQVzz, for the ground level's tabulated quadrupole moment Q of +1270 mb (Stone, IAEA, INDC(NDS)-0833, 2021). A site's number counts its element's sites in the structure's order.", "The isomer shift is against a source in SmPd₃, from the density at the nucleus by a straight line that is fitted to the measured shifts of 17 sites. Thirteen of those sites are in closely related silicides, and none is in an oxide. In our tests on three metals, Vzz was 0.4 to 1.6 times the measured one.", "Spin–orbit coupling is left out, which can move the gradients at and beside Gd and Re. In our tests it moved some heavy elements' by next to nothing, and Bi's in Bi₂Se₃ by over half.", "The gradients are those of the magnetic state, whose order, uneven filling of the orbitals or slight distortion can give a site a gradient or an asymmetry that the structure's symmetry forbids.", "Where the asymmetry is near 1, the signs and Vzz's axis say little.", "The remaining notes are on the crystal's structure and ground state.", "The magnetic orders were compared without spin–orbit coupling, which is strong on Re, and can change which is lowest.", "r²SCAN can choose the wrong magnetic order, or give one to a crystal that really has none."], "caution": "The crystal's structure or ground state is in some doubt; see the notes after the results.", "values": {"sites": {"Gd1": {"isomer_shift_mm_per_s": 0.63, "quadrupole_coupling_mm_per_s": 12.14, "Vzz_1e21_V_per_m2": 27.6, "asymmetry": 0.92, "Vzz_axis": "along b"}, "Gd2": {"isomer_shift_mm_per_s": 0.53, "quadrupole_coupling_mm_per_s": -9.79, "Vzz_1e21_V_per_m2": -22.2, "asymmetry": 0.88, "Vzz_axis": "towards a neighbouring O"}}, "mean_isomer_shift_mm_per_s": 0.56}, "structure": {"cell": {"a": 10.603, "b": 7.307, "c": 7.51}, "sites": [["Gd", "4a", 0, 0, 0], ["Gd", "8g", 0.2237, 0.2976, 0.25], ["Re", "4b", 0, 0.5, 0], ["O", "4c", 0, 0.4163, 0.25], ["O", "8g", 0.1318, 0.0223, 0.25], ["O", "16h", 0.1276, 0.3118, 0.5376]], "relaxed_in": "r²SCAN", "starting_structure": "a measured one from the Crystallography Open Database"}, "ground_state": {"method": "r²SCAN", "program": "dft", "energy_above_hull_meV_per_atom": 30, "magnetic_order": "antiferromagnetic", "kind_of_order_is_decided_in_this_method": false}, "notes_on_the_results": {"notes": ["No hyperfine field is given, since in our tests at Eu and Gd its contact part was 3 to 8 times the whole measured field.", "The remaining notes are on the crystal's structure and ground state.", "The magnetic order is undecided, since the lowest states are too close to rank with confidence.", "The gap depends on the order: in r²SCAN and on the same k-points, another state, with a net moment of 7.0 μB per formula unit, has a gap that is 0.06 eV narrower.", "Without a U, the gap in r²SCAN of a compound with moments on an open d shell can be several times too narrow."]}, "run_times": {"this_property": ["r²SCAN single point with electric field gradients (22 atoms, 300 k-points, spin-polarised): 3.0 min on 16 vCPUs (AMD EPYC)."]}}